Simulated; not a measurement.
{"formula": "C19H14BrNO5", "space_group": "P2_1", "property": "relaxed structure and formation energy", "method": {"name": "r²SCAN+rVV10", "program": "dft", "known_error": "On molecular and organic crystals with hydrogen in our tests, none with a Hubbard U, it put 14 formation energies 0.1 eV per atom below their measured enthalpies, and made volumes 5% too small, on average. Its competing phases and elements may have used any of our builds. Put on one zero, their energies agreed within 0.13 meV per atom in nine of ten, but about one magnetic run in fifty ended in another state."}, "notes": ["The hull is built from a list of measured and predicted phases of these elements, in the same method. Most of those were relaxed by a learned potential and then loosely by DFT, which in a few left the potential's cell as it was.", "The formation energy leaves out zero-point energy, which matters with so much hydrogen.", "The cohesive energy is relative to free atoms, and not to free molecules.", "An organic compound can lie far above the hull and still keep, since its bonds change only over high barriers.", "The groups are judged by their atoms' distances, and leave out bonds to metals.", "A label such as C1 counts that element's sites, in the structure's order.", "The formation energy is relative to graphite, H₂ molecules, O₂ molecules, N₂ molecules and solid Br₂.", "Our list of phases has no other structure of this formula, so none was compared.", "In a crystal of molecules, the gap in r²SCAN+rVV10 was typically 35 to 45% narrower than by G₀W₀ in our tests."], "values": {"formation_energy_eV_per_atom": -0.155, "energy_above_hull_meV_per_atom": 335, "cohesive_energy_eV_per_atom": 5.15, "band_gap_eV": 2.92, "gap_is_direct": true, "least_direct_gap_eV": 2.92, "density_g_per_cm3": 1.7, "volume_Å3_per_atom": 10.19, "magnetic_order": "none", "covalent_groups_of_non_metals_per_formula_unit": {"C19H14BrNO5": 1}, "dimensions_of_bonding": 0, "is_polar": true, "nearest_neighbours_Å": {"C–H": 1.08, "C–O": 1.21, "O–N": 1.22, "C–C": 1.38, "C–Br": 1.9}, "neighbours": {"C1, C5 and C15": "3 C at 1.39 to 1.51 Å", "C2 and C4": "2 H at 1.09 to 1.10 Å (106 to 107° apart) and 2 C at 1.49 to 1.55 Å (C–C–C 113°)", "C3, C9, C10, C11, C13, C17 and C18": "1 H at 1.08 to 1.09 Å and 2 C at 1.38 to 1.40 Å (C–C–C 119 to 121°)", "C6": "1 O at 1.22 Å and 2 C at 1.47 and 1.54 Å", "C7": "2 O at 1.21 and 1.35 Å (118° apart) and 1 C at 1.52 Å", "C8": "4 C (1 at 1.52, 1 at 1.54 and 2 at 1.55 Å)", "C12": "1 O at 1.38 Å and 2 C at 1.39 Å", "C14": "1 H at 1.09 Å and 3 C (1 at 1.51, 1 at 1.52 and 1 at 1.55 Å)", "C16": "2 H at 1.09 Å (109° apart), 1 N at 1.50 Å and 1 C at 1.52 Å (N–C–C 115°)", "C19": "2 C at 1.39 Å (122° apart) and 1 Br at 1.90 Å", "H1, H2, H3, H4, H5, H6, H7, H8, H9, H10, H11, H12, H13 and H14": "1 C at 1.08 to 1.10 Å", "O1 and O3": "1 C at 1.21 to 1.22 Å", "O2": "2 C at 1.35 and 1.38 Å (121° apart)", "O4 and O5": "1 N at 1.22 to 1.23 Å", "N": "2 O at 1.22 and 1.23 Å (124° apart) and 1 C at 1.50 Å", "Br": "1 C at 1.90 Å"}, "lowest_mixture_of_other_formulas": [{"formula": "C", "share_of_atoms": 0.475}, {"formula": "H2O", "space_group": "R-3", "share_of_atoms": 0.375, "formation_energy_eV_per_atom": -1.067, "structure_is_from": "the Materials Project"}, {"formula": "NH4Br", "space_group": "P-43m", "share_of_atoms": 0.15, "formation_energy_eV_per_atom": -0.6, "structure_is_from": "the Materials Project"}], "energy_above_that_mixture_meV_per_atom": 335}, "structure": {"cell": {"a": 12.333, "b": 5.905, "c": 12.015, "beta": 111.28}, "sites": [["C", "2a", 0.0179, -0.0171, 0.1658], ["C", "2a", 0.0577, 0.3195, 0.3025], ["C", "2a", 0.0534, 0.8257, 0.0983], ["C", "2a", 0.073, 0.8444, 0.7336], ["C", "2a", 0.0904, 0.1654, 0.2213], ["C", "2a", 0.0969, 0.4504, 0.8251], ["C", "2a", 0.1009, 0.5, 0.6267], ["C", "2a", 0.137, 0.6149, 0.748], ["C", "2a", 0.1588, 0.8518, 0.0838], ["C", "2a", 0.1944, 0.1944, 0.2016], ["C", "2a", 0.2281, 0.0402, 0.1331], ["C", "2a", 0.2357, 0.7389, 0.5828], ["C", "2a", 0.2535, 0.8548, 0.4906], ["C", "2a", 0.2701, 0.6616, 0.7978], ["C", "2a", 0.2997, 0.7836, 0.7022], ["C", "2a", 0.3509, 0.4581, 0.8382], ["C", "2a", 0.3414, 1.0155, 0.5179], ["C", "2a", 0.3901, 0.9399, 0.729], ["C", "2a", 0.4102, 0.0518, 0.6368], ["H", "2a", -0.0037, 0.6849, 0.0579], ["H", "2a", 0.0953, 0.2533, 0.3939], ["H", "2a", 0.0965, 0.4865, 0.305], ["H", "2a", 0.0922, 0.951, 0.669], ["H", "2a", 0.1083, 0.9307, 0.8199], ["H", "2a", 0.1879, 0.7279, 0.0341], ["H", "2a", 0.1985, 0.82, 0.399], ["H", "2a", 0.2488, 0.3404, 0.2397], ["H", "2a", 0.2889, 0.7752, 0.8745], ["H", "2a", 0.3082, 0.0672, 0.1171], ["H", "2a", 0.3206, 0.3076, 0.7837], ["H", "2a", 0.3568, 0.109, 0.4477], ["H", "2a", 0.4374, 0.5019, 0.8394], ["H", "2a", 0.4436, 0.9744, 0.8211], ["O", "2a", 0.0289, 0.3523, 0.5935], ["O", "2a", 0.1523, 0.5708, 0.5508], ["O", "2a", 0.1599, 0.2934, 0.8753], ["O", "2a", 0.3604, 0.5167, 0.0354], ["O", "2a", 0.4164, 0.1941, 0.991], ["N", "2a", 0.3754, 0.3843, 0.9647], ["Br", "2a", 0.465, 0.7615, 0.3253]], "relaxed_in": "r²SCAN+rVV10", "before_relaxation": {"source": "a measured one from the Crystallography Open Database", "space_group": "P2_1", "cell": {"a": 12.328, "b": 5.991, "c": 12.376, "beta": 111.41}, "sites": [["C", "2a", 0.0209, 0, 0.1689], ["C", "2a", 0.0557, 0.3264, 0.3056], ["C", "2a", 0.0583, 0.854, 0.101], ["C", "2a", 0.0757, 0.8445, 0.7325], ["C", "2a", 0.0914, 0.1791, 0.2267], ["C", "2a", 0.0941, 0.4589, 0.8223], ["C", "2a", 0.1009, 0.5006, 0.6301], ["C", "2a", 0.1369, 0.6155, 0.7474], ["C", "2a", 0.1631, 0.8866, 0.0887], ["C", "2a", 0.1967, 0.2126, 0.2103], ["C", "2a", 0.2315, 0.0681, 0.1417], ["C", "2a", 0.2395, 0.7324, 0.5884], ["C", "2a", 0.2609, 0.8401, 0.5004], ["C", "2a", 0.2711, 0.6561, 0.7974], ["C", "2a", 0.3028, 0.774, 0.7045], ["C", "2a", 0.3495, 0.4524, 0.8367], ["C", "2a", 0.3496, 0.9936, 0.5272], ["C", "2a", 0.3942, 0.927, 0.7312], ["C", "2a", 0.4168, 0.0327, 0.6428], ["H", "2a", 0.0105, 0.7316, 0.0633], ["H", "2a", 0.0878, 0.2656, 0.3854], ["H", "2a", 0.089, 0.4772, 0.3068], ["H", "2a", 0.0949, 0.9327, 0.6742], ["H", "2a", 0.1062, 0.9262, 0.8071], ["H", "2a", 0.1888, 0.7853, 0.0441], ["H", "2a", 0.2149, 0.8089, 0.4217], ["H", "2a", 0.2448, 0.3357, 0.2465], ["H", "2a", 0.2891, 0.7594, 0.8652], ["H", "2a", 0.3029, 0.0936, 0.1309], ["H", "2a", 0.3128, 0.3262, 0.7845], ["H", "2a", 0.3647, 0.0718, 0.4675], ["H", "2a", 0.4247, 0.4847, 0.828], ["H", "2a", 0.4405, 0.9582, 0.8099], ["O", "2a", 0.0288, 0.3579, 0.5977], ["O", "2a", 0.1532, 0.568, 0.556], ["O", "2a", 0.1538, 0.3015, 0.8706], ["O", "2a", 0.3598, 0.5151, 0.028], ["O", "2a", 0.4121, 0.1926, 0.986], ["N", "2a", 0.3736, 0.3813, 0.96], ["Br", "2a", 0.4577, 0.7388, 0.3181]]}}, "measured": ["Measured at 150 K: a = 12.328 Å, b = 5.991 Å, c = 12.376 Å and β = 111.41° (Hong et al., Organic letters, 2011; COD 1502529). The relaxed volume is 4.2% smaller. In the measured cell, the relaxed fractional coordinates put every atom but H within 0.21 Å of its measured place, and every H within 0.36 Å. A measured place of H is often rough, above all where it was found with X-rays, which hardly see H and put it too near the atom that it is bonded to."], "notes_on_the_results": {"notes": ["DFT reaches this structure both by itself and after a learned potential has taken the relaxation's first steps. No distortion of lower symmetry was looked for, except any that an order of spins or orbitals brings, so the crystal may be unstable against one.", "The strongest bonds, judged by their lengths, form separate C₁₉H₁₄O₅NBr groups, and the shortest contact between those is H–O at 2.26 Å. Between atoms other than H it is O–O at 2.82 Å.", "No moments survive from a start with parallel spins.", "The band gap is direct, at the zone-boundary point k = (0, 0, 0.5). The conduction bands are as low at a point near k = (0, 0.3, 0), to within 0.01 eV. Here k is in the reciprocal axes of the conventional cell."]}, "run_times": {"relaxation_and_ground_state": ["The learned potential PET-MAD, first guess at the structure, which DFT may not use (80 atoms): 69 s on 4 vCPUs (AMD EPYC).", "r²SCAN+rVV10 single point, 2 runs (80 atoms, 12 k-points, spin-polarised): 30 to 39 s each on 16 vCPUs (Intel Xeon).", "r²SCAN+rVV10 relaxation, 3 runs (80 atoms): from 45 s (48 k-points, 2 steps) to 56 s (12 k-points, 15 steps) on 16 vCPUs (Intel Xeon), summing to 2.5 min.", "r²SCAN+rVV10 single point with band energies, 2 runs (80 atoms, 12 k-points): 15 s (bands at 27 k-points) and 61 s (bands at 62 k-points) on 16 vCPUs.", "Together these used 84 vCPU-minutes."]}}